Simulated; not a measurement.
{"formula": "BaSiAs2", "space_group": "I-42d", "property": "large polarons", "method": {"name": "r²SCAN+rVV10, by Fröhlich's model and Feynman's solution of it, from the band masses, the Born charges and the vibrations at Γ, with the response to a field in r²SCAN", "program": "dft", "known_error": "In our tests on six simple semiconductors and halides, the electrons' coupling lay within 20% of the value that follows from measurements in five (listed by Devreese, arXiv:cond-mat/0004497) and was half of it in CuCl (whose measured phonon we took from memory), and holes, edges of d or f bands and compounds of Pb, Bi or Po weren't tested."}, "notes": ["Spin–orbit coupling is left out. Where an edge is made of the levels of As, other than s levels, it can change that carrier's mass severalfold, and the other values change with the mass.", "Masses are in electron masses, at the polar phonons' energy from each band edge, and α is the Fröhlich coupling. The model leaves out short-range forces, which can trap a carrier whatever its α."], "caution": "Some of these results are doubtful; see the notes after them.", "values": {"electron_frohlich_coupling": 0.64, "electron_polaron_binding_meV": 14, "electron_polaron_mass_m_e": 0.46, "hole_frohlich_coupling": 0.587, "hole_polaron_binding_meV": 13, "hole_polaron_mass_m_e": 0.41, "mean_longitudinal_polar_phonon_meV": 22}, "structure": {"cell": {"a": 7.331, "c": 7.954}, "sites": [["Ba", "4a", 0, 0, 0], ["Si", "4b", 0, 0, 0.5], ["As", "8d", 0.3483, 0.25, 0.125]], "relaxed_in": "r²SCAN+rVV10", "starting_structure": "a calculated one from the Alexandria database"}, "ground_state": {"method": "r²SCAN+rVV10", "program": "dft", "energy_above_hull_meV_per_atom": 23, "magnetic_order": "none"}, "notes_on_the_results": {"notes": ["ε∞ is 9.99 and ε₀ is 15.8, and 1/ε∞ − 1/ε₀, as a mean over directions, is 0.0369. The longitudinal polar modes that screen most lie between 11 and 50 meV. One mean stands for them only roughly.", "Electrons, at Γ: the conductivity mass is 0.42, and α uses ⟨√m⟩² = 0.43. Summed over the polar modes, α is 0.64, and with a mean phonon of 21 meV the length √(ħ/2mω) is 20.4 Å. The polaron is bound by 13.8 meV, and its mass is 0.46.", "Holes, at Γ: the conductivity mass is 0.36, and α uses ⟨√m⟩² = 0.39. Summed over the polar modes, α is 0.59, and with a mean phonon of 22 meV the length √(ħ/2mω) is 20.9 Å. The polaron is bound by 13.1 meV, and its mass is 0.41. With the band's anisotropy, the coupling is taken to add to the polaron's mass as α = 0.68 would in a round band.", "With so narrow a calculated gap, ε∞ and a light band's mass can be far off, and the polarons' values with them.", "The remaining notes are on the crystal's structure and ground state.", "The crystal lies 23 meV per atom above another structure of this formula, one from Alexandria in space group C2/c.", "At its size, the gap in r²SCAN+rVV10 is typically 20 to 40% too narrow, by our tests, and can be under half the real one."]}, "run_times": {"this_property": ["r²SCAN+rVV10 finite-difference Γ-point phonons with their ground state (8 atoms, 192 k-points): 94 s on 16 vCPUs (Intel Xeon).", "r²SCAN DFPT permittivity and Born charges with their ground state (8 atoms, 192 k-points, further k-points of its own for the field's response): 82 s on 16 vCPUs (Intel Xeon).", "r²SCAN+rVV10 single point with band energies (8 atoms, 5×5×5 k-mesh, bands at 49 k-points): 27 s on 4 vCPUs (Intel Xeon).", "Together these used 49 vCPU-minutes."]}}